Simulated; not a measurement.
{"subject": "Segregation of C as an interstitial to the coincidence interface of IrAl(110) with O-terminated α-quartz SiO2(0001)", "series": ["Guests as interstitials at the coincidence interface of IrAl(110) with O-terminated α-quartz SiO2(0001), in which the guest changes", "C as an interstitial at the interfaces of IrAl (CsCl type), in which the other material or the faces that meet changes"], "method": "Plane-wave PAW r²SCAN, at a cutoff of 570 eV, with no spin–orbit coupling, zero-point energy or entropy. The periodic cell has 228 sites and one guest for every 1.27 nm² of the interface, 8.5 Å from its images. Its size is fixed, and its second interface, whose atoms are held, is 12.9 Å away across the IrAl. The learned potential PET-MAD proposed forms at the interface from 66 starts. r²SCAN relaxed 6 of those forms, mostly the likeliest to be lowest. The perfect crystal, in a cell of 128 sites, was searched likewise. The potential also started the guest on the host's sites, with that atom pushed into a hole or onto the face, and in further holes. Forms that DFT found lower from those are included. Throughout, the perfect crystal included, the guest is an added atom. It may prefer another sort of site, which isn't compared here. A guest beside a vacancy wasn't tried, and a large one may lie lower there. Nor was it tried on the sites of the SiO2 or inside that, where it may lie lower. Relaxations ran to 0.015 eV/Å, looser than the program's default, on 3 k-points with a Gaussian smearing of 0.25 eV. Each energy is a single point on 19 k-points, at a smearing of 0.15 eV, with a search for lower electronic states, extrapolated to no smearing. In those the program solves a few k-points and interpolates to the rest, which isn't its default, and the search's trials take a coarser mesh. The other cells' meshes are about as dense. The other methods are such single points on r²SCAN's lowest structures, scaled to their own volume of IrAl: PBEsol (510 eV, lengths × 0.9984) and RPBE (510 eV, lengths × 1.0128). Neighbours are an element's atoms up to 1.25 times as far as its nearest. A segregation energy is a form's energy less that of the guest's lowest form in the perfect crystal, so a negative one means that the interface binds it. The perfect crystal's two low forms were also relaxed in r²SCAN in a cell of 432 sites, where that method puts the other one lower. That changes its lowest energy by -0.18 eV in r²SCAN, and the segregation energies count from there. PBEsol and RPBE take r²SCAN's change. Whether the guest would dissolve or precipitate isn't tested.", "known_errors": "In our tests on 6 cases at interfaces, twice the area moved the lowest segregation energy by 0.04 eV on average (8% of the mean size, and at most 0.11 eV), and the change in the work of separation by 0.07 eV on average (8% of the mean size, and at most 0.18 eV). Harder searches on other potentials found a form over 0.05 eV lower, in the bulk or at the interface, in none of 20 random cases, and on the faces in 4 of 20. None of those tests had a compound wire or SiO2. An added guest in a conducting compound has many forms. Perfect IrAl is barely stable against vacancies, and in r²SCAN slightly unstable. ", "lab_check": "Too few measurements could be compared to pass or fail our segregation energies at interfaces. Against the only one, a loosely measured enthalpy at Al's interface with Al₂O₃, r²SCAN bound the guest too weakly, by 57% of the measured size.", "clean_interface": {"method": "r²SCAN", "surface_cells_of_wire_and_partner": [10, 6], "angle_between_their_shortest_lattice_vectors_deg": 0.0, "wire_strain_percent": 0, "partner_principal_strains_percent": [1.4, -0.6], "wire_thickness_A": 12.9, "partner_thickness_A": 11.5, "wire_atoms_in_a_full_layer": 20, "wire_atoms_added_at_the_interface": 6, "wires_outer_layers": [{"atoms": 6, "spacing_from_the_partners_first_layer_A": 0.51}, {"atoms": 20, "spacing_from_the_partners_first_layer_A": 2.4}], "pairs_across_the_interface": {"Al-O": {"shortest_A": 1.7, "within_2.24_A": {"pairs_per_nm2": 14.2, "mean_A": 1.84}}, "Al-Si": {"shortest_A": 3.0}, "Ir-O": {"shortest_A": 3.05}, "Ir-Si": {"shortest_A": 4.02}}, "work_of_separation_J_m2": 6.38, "parted_face": "The faces keep the interface's own arrangement or number of atoms, so they aren't both perfect.", "work_of_adhesion_against_a_perfect_face_J_m2": 5.23, "work_of_parting_one_layer_within_the_wire_J_m2": 3.75, "bonds_that_the_partners_bare_face_formed_A": {"O-O": [1.61, 1.61, 1.61, 1.61, 1.62, 1.62]}, "partner": "Every layer of it has distorted, by 0.19 to 1.0 Å.", "found_by": "learned potentials' searches over translations and the number of the wire's formula units, with the lowest forms relaxed in r²SCAN. The orientation and termination were chosen, and the interface was kept sharp.", "antisites": "The clean interface already has Ir on sites of the crystal's Al (1.3 to 1.4 Å from the plane). Sites here are named by their atoms in the clean cell. So a guest or vacancy in such an atom's place is really on the other sublattice, and its binding includes that antisite's removal, while the other element in its place restores the crystal's order."}, "doubts": ["Some of these results are doubtful; see the notes after them."], "in_the_perfect_crystal": [{"form": "interstitial", "r²SCAN": {"nearest_site_of_the_clean_cell_A": 1.5, "guest_to_neighbours_A": {"Al": [1.84, 1.84], "Ir": [2.18, 2.18, 2.18, 2.18]}, "guest_Voronoi_volume_A3": 8.8, "largest_move_of_the_host_A": 0.34, "guest_Bader_charge_e": -1.79}}, {"form": "interstitial", "r²SCAN": {"nearest_site_of_the_clean_cell_A": 1.5, "guest_to_neighbours_A": {"Ir": [1.88, 1.88], "Al": [2.1, 2.1, 2.1, 2.11]}, "guest_Voronoi_volume_A3": 8.3, "largest_move_of_the_host_A": 0.38, "guest_Bader_charge_e": -1.98, "above_the_lowest_eV": 0.12}}], "at_the_interface": [{"form": "interstitial, 0.4 Å from the plane", "such_places_per_nm2": 0.79, "r²SCAN": {"nearest_site_of_the_clean_cell_A": 1.8, "guest_to_neighbours_A": {"Ir": [1.83, 1.99, 2.0]}, "guest_Voronoi_volume_A3": 15.3, "largest_move_of_the_host_A": 0.2, "guest_Bader_charge_e": -0.47, "segregation_energy_eV": -4.97}}, {"form": "interstitial, 1.5 Å from the plane", "such_places_per_nm2": 0.79, "r²SCAN": {"nearest_site_of_the_clean_cell_A": 1.8, "guest_to_neighbours_A": {"Ir": [1.91, 1.91, 2.24], "Al": [2.19, 2.19]}, "guest_Voronoi_volume_A3": 11.4, "largest_move_of_the_host_A": 0.39, "guest_Bader_charge_e": -1.22, "segregation_energy_eV": -4.6}}, {"form": "interstitial, 0.3 Å from the plane", "such_places_per_nm2": 0.79, "r²SCAN": {"nearest_site_of_the_clean_cell_A": 1.14, "guest_to_neighbours_A": {"Ir": [1.85, 1.99, 2.25], "Al": [1.97]}, "guest_Voronoi_volume_A3": 15.0, "largest_move_of_the_host_A": 0.85, "guest_Bader_charge_e": -0.93, "segregation_energy_eV": -4.37}}, {"form": "interstitial, 0.3 Å from the plane", "such_places_per_nm2": 0.79, "r²SCAN": {"nearest_site_of_the_clean_cell_A": 1.83, "guest_to_neighbours_A": {"Ir": [1.9, 2.07, 2.09], "Al": [2.18]}, "guest_Voronoi_volume_A3": 14.3, "largest_move_of_the_host_A": 0.15, "guest_Bader_charge_e": -0.84, "segregation_energy_eV": -4.29}}, {"form": "interstitial, 1.7 Å from the plane", "such_places_per_nm2": 0.79, "r²SCAN": {"nearest_site_of_the_clean_cell_A": 1.55, "guest_to_neighbours_A": {"Ir": [1.87, 2.02, 2.08, 2.09], "Al": [2.19]}, "guest_Voronoi_volume_A3": 10.9, "largest_move_of_the_host_A": 0.42, "guest_Bader_charge_e": -0.9, "segregation_energy_eV": -4.2}}, {"form": "interstitial, 1.4 Å from the plane", "such_places_per_nm2": 0.79, "r²SCAN": {"nearest_site_of_the_clean_cell_A": 1.42, "guest_to_neighbours_A": {"Ir": [1.91, 2.0, 2.01, 2.32], "Al": [2.08]}, "guest_Voronoi_volume_A3": 10.9, "largest_move_of_the_host_A": 0.67, "guest_Bader_charge_e": -0.99, "segregation_energy_eV": -4.2}}], "lowest_form": {"segregation_energy_eV": {"r²SCAN": -4.97, "PBEsol": -4.6, "RPBE": -4.35}, "agreement": "The methods agree on the sign. In r²SCAN, PBEsol and RPBE the interface binds the guest. They span 0.62 eV, or 12% of the largest."}, "cohesion": {"method": "The cell is parted between its two materials by 13 Å of vacuum, with a dipole correction, and relaxed. The change in the work of separation is the guest's energy on the faces less that in its lowest form at the interface (Rice and Wang's measure), so a positive one strengthens it and a negative one embrittles it. This is ideal brittle parting, with no plasticity, and it matters only as far as the guest gathers there. r²SCAN relaxed 5 of the potential's forms on the faces. The two materials stay joined at the cell's second interface.", "lab_check": "This sort missed its lab check, of the sign of a guest's effect on adhesion. With the guest in the lowest form that counted on either face, r²SCAN (in some cases r²SCAN+rVV10) had the right sign in 12 of 13 cases where it lowers a measured adhesion, and in 6 of 11 where it raises one (3 of 11 before we found values on oxides' faces unsound, and stopped counting them). With the guest kept on the wire's face those were 9 of 13 and 9 of 11. Most of the measurements are loose, and a bare face can be far more reactive than a real one.", "doubts": ["The bare oxygen-rich face is far more reactive than a real one, and the lowest way of pairing its oxygens wasn't searched for.", "Some of these results are doubtful; see the notes after them."], "with_the_guest_on_the_face_of_the_wire": {"form": "added, 1.1 Å beneath the outermost plane of the face of IrAl, though open to the vacuum, near a site of Ir, whose atom it has pushed out", "r²SCAN": {"site_without_the_guest": {"neighbours": "3 Al at a mean 2.66 Å and 6 Ir at a mean 2.74 Å"}, "guest_to_the_pushed_atom_A": 1.82, "guest_off_that_site_A": 1.4, "guest_to_neighbours_A": {"Ir": [1.82, 1.92, 2.11]}, "largest_move_of_the_host_but_for_the_pushed_atom_A": 0.32, "guest_Bader_charge_e": -0.44, "change_in_work_function_eV": 0.08, "segregation_energy_eV": -4.29}, "change_in_work_of_separation_eV_per_guest": {"r²SCAN": 0.68, "PBEsol": 0.88, "RPBE": 0.51}, "at_this_coverage": {"r²SCAN": {"J_m2": 0.09, "percent_of_the_clean_work": 1.3}}, "agreement": "The methods agree on the sign. In r²SCAN, PBEsol and RPBE it raises the work of this parting, which may not be the easiest. They span 0.37 eV, or 42% of the largest."}, "with_the_guest_on_the_face_of_the_other_material": "No value is given. That parting may be the easier one.", "notes_on_the_results": {"doubts": ["The clean IrAl parts more easily within itself, so this isn't where the joint would break, and its own atoms may also gain by staying on the other face.", "So its faces are metastable, and the value of a guest that disturbs them is unsure by up to about 1.8 eV."]}}, "structure": {"about": "The lowest form at the interface, relaxed in r²SCAN, in Å, from the guest outwards. The interface is normal to z.", "cell": [[0.0, 8.467, 0.0], [-14.968, 0.0, 0.0], [-0.551, -0.964, 24.381]], "atoms": "C 0.00 0.00 0.00; Ir -0.01 -1.65 -0.80; Ir 1.43 0.69 -1.19; Ir -1.45 0.66 -1.21; Al -0.11 2.74 -0.62; O -1.57 1.36 2.27; O -2.84 -0.82 1.32; Al -2.85 1.14 1.12; Al -2.87 -1.51 -0.44; O 2.88 -1.19 1.21; Al -0.01 0.57 -3.31; O 0.07 3.15 1.22; Al 2.92 -1.71 -0.67; O 1.34 -0.47 3.22; Al 3.41 0.48 0.85; Si -0.54 2.51 2.64; Al 0.46 -3.56 0.87; Si 2.15 -1.72 2.61; O 1.18 -2.95 2.29; Ir -1.49 -1.55 -3.28; Ir 1.46 -1.56 -3.30; O 0.64 1.99 3.63; Ir -1.60 -3.70 -1.20; Al 3.03 2.72 -1.14; Ir -3.19 2.67 -0.89; Ir 1.49 -3.77 -1.32; Si -3.10 -1.73 2.69; Al 2.96 0.53 -3.31; Al -3.05 0.54 -3.25; Ir -1.55 2.66 -3.29; Ir 1.50 2.65 -3.32; Si 1.18 0.65 4.37; O -1.81 -2.15 3.62; O 3.81 1.43 2.20; Ir 4.42 0.54 -1.29; Ir -4.57 0.36 -1.15; Al -0.07 -3.70 -3.25; O -3.99 2.56 2.05; O -1.26 3.78 3.31; O -3.77 -3.09 2.18; O 3.32 -2.14 3.64; O -3.97 -0.70 3.58; O 0.13 0.14 5.50; Al -0.02 -1.57 -5.36; Ir -1.52 0.54 -5.40; Ir 1.47 0.54 -5.43; Al -3.88 4.06 1.04; Al -3.03 -3.66 -3.25; Si -1.33 -3.50 4.40; O 2.61 0.89 5.08; Al 2.99 -3.68 -3.33; Ir 4.45 -1.56 -3.36; Ir -4.52 -1.56 -3.30; Ir -4.55 -3.48 -1.20; O -2.45 0.57 5.35; Ir 4.50 -3.66 -1.26; Al -0.03 2.66 -5.36; O 0.11 -3.26 5.08; Si 4.86 2.58 2.58; Ir 4.48 2.67 -3.35; Al 5.92 -1.52 -1.18; Ir -4.53 2.68 -3.36; Si -3.95 0.33 4.83; Al -3.02 -1.56 -5.33; Al 2.95 -1.57 -5.39; Al -6.30 0.69 0.83; O 4.09 3.89 3.10; Al -6.24 -1.68 -0.45; Si -1.23 0.32 6.36; Ir -5.85 2.69 -0.86; Si -5.25 2.35 3.09; Al 6.01 2.49 -0.63; O 5.73 3.03 1.23; O -4.56 1.77 4.43; Al -3.01 2.66 -5.36; Al 2.97 2.66 -5.38; Ir -1.52 -3.68 -5.39; Ir 1.47 -3.69 -5.41; Si 3.79 -3.54 4.31; O -6.57 -1.12 1.32; O -6.26 1.33 2.41; Al -5.99 0.54 -3.28; Al 5.97 0.57 -3.32; Ir 4.46 0.54 -5.44; Ir -4.51 0.55 -5.42; Al 5.98 -3.71 0.75; Si 3.75 0.32 6.07; O 2.63 -4.10 5.28; O -2.35 -3.97 5.57; O 6.38 -2.72 2.08; O 6.56 -0.36 3.12; O 5.90 2.10 3.71; Si 1.25 -3.84 6.08; O 5.16 0.14 5.30; O -1.56 -1.02 7.22; O 0.80 3.21 6.73; Al -0.01 0.56 -7.54; O 3.36 -1.12 6.68; Ir 7.48 0.52 -1.31; O -1.11 1.56 7.37; Si 6.34 0.68 4.34; O -4.93 -0.21 5.99; Al 5.99 -3.70 -3.27; Al -6.01 -3.67 -3.29; Ir -1.52 -1.56 -7.48; Ir 1.48 -1.59 -7.50; O -5.99 3.75 3.40; O -4.84 -3.29 5.28; O 1.44 -2.77 7.27; O -6.64 -2.19 3.77; Ir 4.47 -3.69 -5.44; Ir -4.51 -3.69 -5.42; O 5.14 -3.29 5.16; Si 7.41 -1.62 2.57; Ir -1.51 2.66 -7.48; Ir 1.47 2.67 -7.51; Al 2.96 0.55 -7.56; Al -3.02 0.56 -7.54; Al 5.96 -1.57 -5.38; Al -5.99 -1.57 -5.36; Si -3.75 -3.79 6.35; Ir 7.44 -1.57 -3.32; Al -0.03 -3.69 -7.54; O 3.92 1.35 7.31; Si -0.06 2.64 7.98; Si 2.44 -1.67 7.89; Ir 7.47 -3.73 -1.23; Si -6.21 -3.56 4.50; Al 5.98 2.66 -5.38; Al -6.02 2.66 -5.38; Ir 7.49 2.66 -3.32; O 1.64 -0.44 8.52; O -3.61 -2.67 7.49; Si -2.64 -1.63 8.24; Ir -4.50 -1.57 -7.47; Ir 4.46 -1.56 -7.51; Al -3.00 -3.67 -7.51; O -4.24 3.31 7.08; Al 2.98 -3.68 -7.55; O -7.27 0.87 5.19; Si -6.38 0.34 6.43; Ir 4.47 2.65 -7.51; Ir -4.51 2.67 -7.48; Ir 7.46 0.53 -5.42; O 0.87 1.94 9.09; O 5.73 3.14 6.77; O -0.86 3.86 8.66; O -3.62 -0.49 8.86; Si 6.18 -3.87 6.25; Si 4.80 2.53 7.94; Al 5.97 0.55 -7.54; Al -6.01 0.55 -7.52; Al -0.04 -1.56 -9.57; Ir -1.53 0.58 -9.59; Ir 1.50 0.54 -9.60; Si 1.03 0.45 9.71; O -6.19 1.55 7.49; Ir 7.46 -3.68 -5.42; O 3.31 -2.34 9.07; O -1.91 -2.38 9.46; O -7.33 -4.01 5.58; Al 0.00 2.63 -9.70; Si -5.24 2.65 8.17; O 3.84 3.65 8.56; O -7.13 -0.91 7.09; O 6.22 -2.89 7.54; O -0.35 -0.18 10.20; Al -3.00 -1.58 -9.64; Al 2.97 -1.58 -9.71; Al 5.95 -3.68 -7.54; Al -6.01 -3.68 -7.53; Al -3.02 2.68 -9.56; Ir -1.50 -3.69 -9.60; Ir 1.48 -3.70 -9.63; Al 3.00 2.66 -9.65; O -4.35 1.95 9.33; Ir -4.51 0.55 -9.60; Ir 4.46 0.53 -9.64; Ir 7.46 -1.57 -7.49; Si -3.91 0.58 10.01; Si -1.49 -3.86 9.93; O 6.00 -0.66 8.94; Ir 7.46 2.67 -7.49; Si 7.01 -1.67 8.22; O 5.75 1.96 9.13; Si 3.51 -3.79 9.77; Ir -4.49 -3.66 -9.55; Ir 4.46 -3.68 -9.61; O 1.98 0.54 11.04; Al -6.00 -1.56 -9.56; O -2.66 0.52 11.11; Al 5.98 -1.59 -9.62; O -6.21 3.75 8.85; O -2.72 3.77 10.53; Al -6.00 2.65 -9.59; Si 5.95 0.60 9.96; Al 5.98 2.67 -9.61; O 2.27 -4.29 10.63; Ir 1.32 -1.36 -11.59; Ir -1.45 -1.36 -11.57; O -0.47 -3.68 11.21; O -6.90 -2.22 9.33; Al -0.94 -0.22 11.82; Ir -1.65 2.83 -11.58; O 4.77 0.35 11.05; Ir 1.59 2.74 -11.64; Ir 7.46 0.56 -9.58; O -5.03 0.12 11.13; Al -3.10 0.55 -11.83; Al 3.01 0.47 -11.95; O 4.77 -3.61 10.81; Si -6.43 -3.60 9.99; O -5.07 -3.45 10.87; Ir -4.57 -1.44 -11.57; Ir 4.58 -1.51 -11.64; Al 0.00 4.67 -11.76; Ir 7.46 -3.68 -9.59; Ir -4.47 2.92 -11.55; Ir 4.59 2.91 -11.60; Al 2.92 -3.58 -12.02; Al 5.93 0.59 -11.79; Al -3.82 -4.44 11.85; O -7.64 0.69 10.84; Al -6.03 -3.64 -11.71; Al -6.61 -0.25 12.01; Ir 7.55 -1.33 -11.57; Al 5.66 -4.55 12.02; O -7.54 -4.06 11.13; Ir 7.50 2.78 -11.57"}, "notes_on_the_results": {"doubts": ["In r²SCAN, at the interface, the cell without the guest is magnetic, which may be an artefact."]}, "run_times": ["relaxations with the learned potential PET-MAD, which propose the guest's sites, 4 runs (128 to 228 atoms): 88 to 1,030 s each on 16 vCPUs (AMD EPYC, Intel Xeon).", "r²SCAN relaxation, 4 runs (128 to 129 atoms): 139 to 311 s each on 8 vCPUs (AMD EPYC).", "r²SCAN single point, with a search for lower electronic states, in the DFT code (128 atoms): 34 s on one H200.", "r²SCAN single point, with a search for lower electronic states, in the DFT code, 3 runs (128 to 129 atoms): 322 to 356 s each on 16 vCPUs (AMD EPYC).", "PBEsol stresses of the perfect crystal, for its lattice, in the DFT code (2 atoms): 8 s on 16 vCPUs (AMD EPYC).", "PBEsol single point, with a search for lower electronic states, in the DFT code, 2 runs (128 to 129 atoms): 87 to 143 s each on 16 vCPUs (AMD EPYC).", "RPBE stresses of the perfect crystal, for its lattice, in the DFT code (2 atoms): 8 s on 16 vCPUs (AMD EPYC).", "RPBE single point, with a search for lower electronic states, in the DFT code (129 atoms): 141 s on 16 vCPUs (AMD EPYC).", "RPBE single point, with a search for lower electronic states, in the DFT code (128 atoms): 27 s on one H200.", "r²SCAN relaxation, 10 runs (228 to 433 atoms): 23 to 36 s each on one H100.", "r²SCAN relaxation, 12 runs (228 to 229 atoms): 251 to 1,336 s each on 16 vCPUs (AMD EPYC, Intel Xeon).", "r²SCAN single point, with a search for lower electronic states, in the DFT code, 9 runs (129 to 433 atoms): 40 to 305 s each on one H100.", "r²SCAN single point, with a search for lower electronic states, in the DFT code, 6 runs (229 atoms): 656 to 1,624 s each on 32 vCPUs (AMD EPYC, Intel Xeon).", "PBEsol single point, with a search for lower electronic states, in the DFT code (229 atoms): 287 s on 32 vCPUs (AMD EPYC).", "PBEsol single point, with a search for lower electronic states, in the DFT code, 4 runs (228 to 229 atoms): 33 to 57 s each on one H100.", "RPBE single point, with a search for lower electronic states, in the DFT code (229 atoms): 318 s on 32 vCPUs (Intel Xeon).", "RPBE single point, with a search for lower electronic states, in the DFT code, 4 runs (228 to 229 atoms): 39 to 95 s each on one H100."]}